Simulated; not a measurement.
{"formula": "YCr6Ge6", "space_group": "Amm2", "property": "relaxed structure and formation energy", "method": {"name": "r²SCAN", "program": "dft", "known_error": "On magnetic metals in our tests, it missed measured formation enthalpies by 0.08 eV per atom and volumes by 2% on average. Its competing phases and elements may have used one too. Put on one zero, their energies agreed within 0.13 meV per atom in nine of ten, but about one magnetic run in fifty ended in another state."}, "notes": ["A learned potential took the relaxation's first steps, and DFT finished it. No distortion of lower symmetry was looked for, except any that an order of spins or orbitals brings, so the crystal may be unstable against one.", "The hull is built from a list of measured and predicted phases of these elements, in the same method. Most of those were relaxed by a learned potential and then loosely by DFT, which in a few left the potential's cell as it was.", "In our tests the cohesive energies of 22 transition metals missed by 0.4 eV per atom on average, and a compound carries its elements' errors in proportion.", "The states at the Fermi level are averaged over about 0.1 eV.", "A label such as Cr1 counts that element's sites, in the structure's order.", "r²SCAN puts the magnetic metals Cr, Fe and Co too low in energy beside many of their compounds, so one that has been made can seem unstable, most of all where that element is among its competing phases. In our tests, the formation energies of CoSb, Co₂P, Zr₂Co, HfCo₂, FeGe, FeSi and Cr₃Si lay about 0.1 to 0.2 eV per atom above measured ones, but those of Pt's alloys with Cr or Fe (CrPt₃, FePt, FePt₃ and Fe₃Pt) lay about as far below.", "r²SCAN can give a metal moments that are too large, or that the real one lacks, and can choose the wrong order.", "r²SCAN's large moments on Cr made several metals' volumes over 5% too large in our tests."], "caution": "Some of these results are doubtful; see the notes after them.", "structure": {"cell": {"a": 8.286, "b": 9.376, "c": 5.295}, "sites": [["Y", "2a", 0, 0, 0], ["Cr", "4c", 0.253, 0, 0.4798], ["Cr", "8f", 0.2508, 0.2437, 0.2621], ["Ge", "4c", 0.3473, 0, 0.9801], ["Ge", "4d", 0, 0.1619, 0.5073], ["Ge", "4e", 0.5, 0.1647, 0.5145]], "relaxed_in": "r²SCAN", "before_relaxation": {"source": "a calculated one from the Materials Project", "space_group": "P6/mmm", "cell": {"a": 5.114, "c": 8.324}, "sites": [["Y", "1a", 0, 0, 0], ["Cr", "6i", 0.5, 0, 0.251], ["Ge", "2c", "1/3", "2/3", 0], ["Ge", "2d", "1/3", "2/3", 0.5], ["Ge", "2e", 0, 0, 0.3462]]}}, "values": {"formation_energy_eV_per_atom": -0.191, "energy_above_hull_meV_per_atom": 0, "cohesive_energy_eV_per_atom": 3.91, "band_gap_eV": 0.0, "states_at_fermi_level_per_eV_per_atom": 0.31, "unenhanced_sommerfeld_coefficient_mJ_per_K2_per_mol_of_atoms": 0.74, "density_g_per_cm3": 6.75, "volume_Å3_per_atom": 15.82, "magnetic_order": "antiferromagnetic", "kind_of_order_is_decided_in_this_method": true, "net_moment_μB_per_formula_unit": 0.0, "dimensions_of_bonding": 3, "is_polar": true, "nearest_neighbours_Å": {"Ge–Ge": 2.53, "Cr–Cr": 2.56, "Cr–Ge": 2.57, "Y–Ge": 2.88}, "neighbours": {"Y": "8 Ge at 2.88 to 3.17 Å and 12 Cr at 3.29 to 3.46 Å", "Cr1": "4 Cr (2 at 2.56 and 2 at 2.83 Å), 6 Ge (2 at 2.57, 2 at 2.59 and 2 at 2.76 Å) and 1 Y at 3.29 Å", "Cr2": "4 Cr (1 at 2.56, 2 at 2.65 and 1 at 2.83 Å), 6 Ge at 2.57 to 2.84 Å and 2 Y at 3.39 and 3.42 Å [distorted icosahedron]", "Ge1": "1 Ge at 2.53 Å, 6 Cr (2 at 2.76, 2 at 2.78 and 2 at 2.84 Å) and 1 Y at 2.88 Å", "Ge2": "6 Cr (2 at 2.57, 2 at 2.59 and 2 at 2.63 Å), 3 Y (1 at 3.02, 1 at 3.09 and 1 at 3.17 Å) and 3 Ge (1 at 3.04 and 2 at 3.12 Å)", "Ge3": "6 Cr (4 at 2.57 and 2 at 2.59 Å)"}, "lowest_mixture_of_other_formulas": [{"formula": "Cr5Ge3", "space_group": "I4/mcm", "share_of_atoms": 0.739, "formation_energy_eV_per_atom": -0.012, "structure_is_from": "the Materials Project"}, {"formula": "Y3Ge5", "space_group": "Fdd2", "share_of_atoms": 0.205, "formation_energy_eV_per_atom": -0.774, "structure_is_from": "the Materials Project"}, {"formula": "Ge", "share_of_atoms": 0.056}], "energy_above_that_mixture_meV_per_atom": -23}, "measured": ["Measurements find no magnetic order, down to 0.4 K, from the heat capacity, on a single crystal, for the crystal whose published structure has space group P6/mmm (Ishii et al., arXiv:1212.1976, 2012).", "The measured Sommerfeld coefficient is 66 mJ/K² per mole of formula units, at low temperatures, by heat-relaxation calorimetry, on a single crystal, for the crystal whose published structure has space group P6/mmm (Ishii et al., arXiv:1212.1976, 2012).", "Measured on YCr6Ge6 (P6/mmm): Sommerfeld coefficient 5.08 mJ/(K² mol of atoms) (at low temperatures, by heat-relaxation calorimetry, on a single crystal)."], "notes_on_the_results": {"notes": ["The crystal's relaxation began in space group P6/mmm with 13 atoms in the primitive cell, and didn't keep that symmetry.", "The formation energy is relative to hcp Y (ferromagnetic in r²SCAN, unlike the real metal; the moments lower it by about 40 meV per atom), antiferromagnetic bcc Cr and diamond Ge.", "No other structure of this formula was found to lie lower.", "A non-collinear magnetic order, of which none was calculated, is likely to be lower."]}, "run_times": {"relaxation_and_ground_state": ["r²SCAN single point, 13 runs (13 atoms): from 11 s (320 k-points, light settings) to 62 s (320 k-points, spin-polarised, light settings) on 4 vCPUs (AMD EPYC), summing to 5.0 min.", "r²SCAN single point, 26 runs: from 10 s (13 atoms, 320 k-points, spin-polarised, light settings) to 73 s (26 atoms, 256 k-points, spin-polarised, light settings) on 16 vCPUs (AMD EPYC), summing to 13 min.", "r²SCAN relaxation, 13 runs (spin-polarised): from 11 s (13 atoms, 245 k-points, 2 steps) to 2.4 min (26 atoms, 120 k-points, 10 steps) on 16 vCPUs (AMD EPYC), summing to 8.1 min.", "r²SCAN single point, 2 runs (spin-polarised, light settings): 60 s (26 atoms, 160 k-points) and 3.1 min (13 atoms, 320 k-points) on 16 vCPUs (AMD EPYC).", "r²SCAN single point with band energies (26 atoms, 224 k-points, bands at 135 k-points, spin-polarised): 3.1 min on 16 vCPUs (AMD EPYC).", "Together these used 8.0 vCPU-hours."]}}